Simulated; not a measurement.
{"formula": "Zr6In2S", "space_group": "Fm-3m", "property": "spin–orbit splittings at the band edges", "method": {"name": "r²SCAN with spin–orbit coupling", "program": "dft", "known_error": "In our tests on 11 semiconductors with no atom heavier than tellurium, r²SCAN's split-off energies were typically 5% under the measured ones (in Carrier and Wei, arXiv:cond-mat/0403409), while its gaps are usually too narrow, and its spin splittings have had only one test against measurement (Sakano et al., arXiv:1205.3005)."}, "notes": ["The bands, and so the gap, were made self-consistent with spin–orbit coupling, with no atom moved.", "The crystal has an inversion, which with time reversal keeps every level twofold, so no band's spins are split.", "Coordinates of k are in the reciprocal axes of the conventional cell.", "The remaining notes are on the crystal's structure and ground state.", "In an intermetallic compound, boride, carbide or silicide of a transition metal, the gap in r²SCAN can be too wide as well as too narrow."], "values": {"r²SCAN_gap_without_the_coupling_eV": 0.09, "r²SCAN_gap_with_the_coupling_eV": 0.08, "valence_top_at": "X", "conduction_bottom_at": "near k = (1, 0.23, 0.23)", "valence_spin_splitting_meV": 0, "valence_spin_splitting_coefficient_α_eV_Å": 0, "conduction_spin_splitting_meV": 0, "conduction_spin_splitting_coefficient_α_eV_Å": 0}, "structure": {"cell": {"a": 9.305}, "sites": [["Zr", "24e", 0.2671, 0, 0], ["In", "8c", 0.25, 0.25, 0.25], ["S", "4a", 0, 0, 0]], "relaxed_in": "r²SCAN", "starting_structure": "a calculated one from the Alexandria database"}, "ground_state": {"method": "r²SCAN", "program": "dft", "energy_above_hull_meV_per_atom": 76, "magnetic_order": "none"}, "notes_on_the_results": {"notes": ["Without the coupling, neither edge is a threefold level that lies clear of the other bands, so no split-off energy is given."]}, "run_times": {"this_property": ["r²SCAN+SOC single point with band energies (9 atoms, 4×4×4 k-mesh, with a search for the band edges over many further k-points): 8 s on 16 vCPUs (AMD EPYC)."]}}